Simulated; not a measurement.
{"formula": "La3Pd4Ga4", "space_group": "Immm", "property": "orbital make-up of the electronic states", "method": {"name": "r²SCAN, with Löwdin's projections of the states", "program": "our DFT code", "known_error": "In our tests on 61 crystals, our DFT code and VASP agreed within 0.05 eV on a centre and 1 point on a share nine times in ten, but another choice of orbitals often changes a share by 10 to 60% of itself, and typically moves a centre by 0.1 eV, or by 0.3 for an early metal's d and 0.7 for a metal's p."}, "notes": ["Our DFT code projects the states on free atoms' orbitals, made orthogonal by Löwdin's method, and our own script averages over energy, so counts and shares are approximate.", "A shell's centre is the mean energy of the middle 80% of its filled states, over all its element's atoms, and its marks are the means around their 10% and 90% points. Its count includes its share of the bonds, so a formally empty shell has one too.", "Energies are from the Fermi level, and states are counted down to −12 eV, or −17 for La 5d, Ga 4s and Ga 4p. A shell may have gaps between its marks, so its centre is a mean and needn't be a level. Weight in a distant band can pull a mark far out, and the centre too.", "Densities of states are of both spins, and are converged to about 5%, except beside narrow peaks and in dips. Those at the Fermi level are averaged over about 0.1 eV, so beside a steep edge they take in its tail.", "The rest of the states lies in shells that aren't named, such as most elements' outer s, or in no orbital, as between the atoms. Most metals' empty p shells aren't projected on, so their neighbours' counts and shares take in part of that weight.", "The d shell of La is wide enough to take in part of the neighbours' states, so its weight in the filled states and at the Fermi level can be too high.", "The f shell of La is empty in the free atom, so its count is mixed in from other states, and its weight in the filled states and at the Fermi level depends much on the projection."], "values": {"filled_shells": {"La 5d": {"electrons_per_atom": 1.9, "centre_eV": -2.33, "lower_mark_eV": -6.3, "upper_mark_eV": -0.3}, "La 4f": {"electrons_per_atom": 0.2, "centre_eV": -1.69, "lower_mark_eV": -4.3, "upper_mark_eV": -0.2}, "Pd 4d": {"electrons_per_atom": 9.2, "centre_eV": -3.33, "lower_mark_eV": -4.5, "upper_mark_eV": -2.3}, "Ga 4s": {"electrons_per_atom": 1.2, "centre_eV": -6.48, "lower_mark_eV": -7.8, "upper_mark_eV": -2.0}, "Ga 4p": {"electrons_per_atom": 2.1, "centre_eV": -2.27, "lower_mark_eV": -4.9, "upper_mark_eV": -0.3}}, "states_at_the_fermi_level_per_eV_per_atom": 0.69, "mean_states_per_eV_per_atom_in_ranges_from_the_fermi_level": {"−1.5 to 0 eV": 0.54, "−0.3 to 0 eV": 0.67, "0 to 0.3 eV": 0.78, "0 to 1.5 eV": 0.66}, "shares_at_the_fermi_level_percent": {"Ga 4p": 36, "La 5d": 35, "Pd 4d": 15, "La 4f": 4, "Ga 4s": 2, "the rest": 7}, "states_at_the_fermi_level_per_eV_per_atom_of_its_element": {"La 5d": 0.88, "La 4f": 0.1, "Pd 4d": 0.29, "Ga 4s": 0.037, "Ga 4p": 0.69}}, "structure": {"cell": {"a": 4.113, "b": 4.434, "c": 25.969}, "sites": [["La", "2a", 0, 0, 0], ["La", "4j", 0.5, 0, 0.3534], ["Pd", "4i", 0, 0, 0.2522], ["Pd", "4j", 0.5, 0, 0.099], ["Ga", "4i", 0, 0, 0.4507], ["Ga", "4j", 0.5, 0, 0.1977]], "relaxed_in": "r²SCAN", "starting_structure": "a calculated one from the Alexandria database"}, "ground_state": {"method": "r²SCAN", "program": "our DFT code", "energy_above_hull_meV_per_atom": 17, "magnetic_order": "none"}, "notes_on_the_results": {"notes": ["Within 1.5 eV of the Fermi level the density of states, per eV and atom and averaged over about 0.1 eV, is highest (0.83) at +0.20 eV. Within 1.5 eV of the Fermi level it is lowest (0.35) at the lower end of that range.", "The remaining notes are on the crystal's structure and ground state.", "The crystal lies 17 meV per atom above another structure of this formula, one built by analogy with a form of La₃Pd₄Al₄, in space group Immm too but with its atoms arranged differently."]}, "run_times": {"this_property": ["Our DFT code, r²SCAN single point with density of states (11 atoms, 9×9×9 k-mesh, 16×16×16 k-mesh for the density of states): 2.2 min on 16 vCPUs (Intel Xeon)."]}}